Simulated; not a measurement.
{"film": "amorphous In–Ga–Zn oxide (In:Ga:Zn = 3:1:2)", "defect": "one added H", "method": "Plane-wave PAW DFT in VASP 6.6.1, with the potentials In_d, Ga_d_GW, Zn, O and H, at 450 eV, in a periodic amorphous cell of about 72 metal atoms, made self-consistent at the one k-point (¼, ¼, ¼). Each run begins with a rough one in PBEsol, which in a charged cell gives a BRMIX warning, as it starts from neutral atoms. Every run is a single point at a structure that r²SCAN relaxed in our DFT code, in a cell that a learned potential had quenched. A defect's structure is a minimum from a search about one site. It needn't be the lowest there, nor its charge the stable one. The cell has one defect for about 100 O, and a uniform background cancels any charge. Its O are matched to the perfect film's by the least movement, which also names any vacant site, and a distance from the defect is from the nearest of that site and its H. r²SCAN and LAK are meta-GGAs, and HSE06 is a screened hybrid. A quadrupole coupling, as NMR sees it, is C_Q = eQV_zz/h, where V_zz is the largest principal value in size of the electric field gradient at the nucleus, with the atoms at rest and no spin. η is that tensor's asymmetry, from 0 to 1, and near 1 the sign of C_Q means little. Q is 2.85783 for ²H, −25.58 for ¹⁷O, 772 for ¹¹⁵In, 107 for ⁷¹Ga and 122 for ⁶⁷Zn, in mb (Pyykkö, Mol. Phys. 116, 1328, 2018), the last good to 8%. The cores are frozen, so their polarisation is left out. The atoms described are any H, any hydroxyl's O, the nearest metal to any H on metal and, where electrons are trapped, the nearby metal or pair of metals whose spheres gain most s electrons in r²SCAN. Beside an H, those must also match the metals that hold the electrons in our DFT code. If that leaves no O or no metal, the most changed one is added, which is that within 4 Å whose 1s level the defect moves most, up or down. In, Ga and Zn count as bonded to O within 2.65, 2.35 and 2.5 Å, and to H within 2.45, 2.2 and 2.25, and H to O within 1.3.", "film's_making": "The film is modelled by 7 cubic, periodic and stoichiometric cells of 168 atoms, with no surface and no hydrogen of their own. A learned potential cooled each from a melt, at 10 K/ps from 1,900 to 700 K, at no pressure. 1 more of this film's cells was dropped for beginning to crystallise. r²SCAN relaxed the cells to zero pressure, though a cube keeps a shear stress of about 1 GPa, and aged them: it put a vacancy (neutral, and +2) or a proton at each O, or a hydride beside each metal atom, relaxed, undid that and relaxed again, and kept any form that was over 0.04 eV lower with no O–O or metal–metal bond. A wider search can still find lower ones. A sputtered or ALD film isn't made so, and its structure may differ.", "known_errors": "Against PySCF's r²SCAN with all electrons in 11 small molecules, the gradients at In, Ga and Zn were on average 10 to 12% too small with the usual potentials, and 2 to 4% with semicore ones, which free the next s and p shells. With either they were about 4% too small at O, and 3% too large at H. In four cells of amorphous InGaZnO₄, semicore potentials raised In's by 10%, Ga's by 9% and Zn's by 4%. No value here is corrected for that. In five defects' cells with the usual potentials, a cutoff of 600 eV or four k-points moved an element's in r²SCAN by under 1% on average. No larger cell was tried, and no second code has repeated a film.", "lab_check": "Against seven measured couplings of Zn, Ga and O in crystalline oxides and hydroxides, r²SCAN's median miss was 20%, which misses our bar of 15%, LAK's 20% and HSE06's 18%. r²SCAN's were 20 to 26% too small at three Ga, 43% at the one Zn, and up to 17% too large at three O. With semicore potentials, which we tried afterwards, its median miss was 18%. We found none at In or H, or in a film.", "series": "Quadrupole couplings: added H atoms in amorphous In–Ga–Zn oxide (In:Ga:Zn = 3:1:2)", "cell": {"name": "cell 1, site 120", "atoms_with_no_defect": "In36 Ga12 Zn24 O96", "side_Å": 12.97, "film's_density_g/cm³": 6.19}, "charge": "+1", "hydrogen_is": "a hydroxyl", "atoms_within_4_Å_of_the_defect_or_described_below,_by_their_numbers_in_this_cell,_xyz_in_Å": "H 168: 0.00 0.00 0.00; O 120: -0.76 0.15 -0.58; O 103: 1.50 1.41 0.94; Zn 51: -2.32 -0.31 0.61; O 124: -1.05 -0.40 2.21; In 34: 0.10 1.64 -1.92; Ga 40: 0.49 0.83 2.45; O 143: 2.01 0.85 -1.67; Ga 44: 2.83 0.51 0.00; In 28: -1.55 -1.64 -1.90; O 139: -1.89 -2.48 0.06; Zn 70: -0.08 -2.06 2.39; O 86: -0.88 2.26 2.16; O 115: 0.31 -1.97 -2.65; O 165: 1.35 -0.86 2.96; O 145: -0.86 0.32 -3.28; O 159: -0.43 3.35 -0.71; Zn 48: 1.29 3.36 0.44; O 116: -3.33 1.51 0.37; O 117: 3.48 -1.11 0.66; O 107: -3.34 -0.63 -1.59; In 25: -2.02 3.11 0.68; O 167: 0.74 -3.63 1.49", "about_this_form": ["The film doesn't go back once this defect is undone, so its changes include a lasting rearrangement."], "nuclei": [{"nucleus": "²H of atom 168", "is": "a hydroxyl's H", "neighbours_(and_how_many_O_each_metal_has)": "nearest O at 0.967 and 2.26 Å; its O has Zn at 2.01 Å (6 O), In at 2.18 Å (5 O), In at 2.36 Å (6 O)", "C_Q_MHz": {"r²SCAN": 0.298, "LAK": 0.298, "HSE06": 0.3}, "η": {"r²SCAN": 0.05, "LAK": 0.05, "HSE06": 0.05}}, {"nucleus": "¹⁷O of atom 120", "is": "a hydroxyl's O", "neighbours_(and_how_many_O_each_metal_has)": "Zn at 2.01 Å (6 O), In at 2.18 Å (5 O), In at 2.36 Å (6 O); H at 0.967 Å", "from_the_defect_Å": 0.97, "in_the_perfect_film": "Zn at 1.96 Å (4 O), Zn at 2.05 Å (4 O), In at 2.11 Å (5 O), In at 2.31 Å (6 O)", "moved_from_there_Å": 1.21, "in_the_perfect_film_in_r²SCAN": {"C_Q_MHz": -3.13, "η": 0.96}, "C_Q_MHz": {"r²SCAN": -6.36, "LAK": -6.68, "HSE06": -6.34}, "η": {"r²SCAN": 0.68, "LAK": 0.6, "HSE06": 0.71}}, {"nucleus": "⁷¹Ga of atom 40", "is": "the most changed metal within 4 Å", "neighbours": "O at 1.85, 1.91, 1.96, 1.98 and 2.00 Å; nearest metal Zn at 2.95 Å", "from_the_defect_Å": 2.64, "in_the_perfect_film": "O at 1.82, 1.83, 1.85 and 1.87 Å; nearest metal Zn at 2.94 Å", "moved_from_there_Å": 0.53, "in_the_perfect_film_in_r²SCAN": {"C_Q_MHz": 15.7, "η": 0.87}, "C_Q_MHz": {"r²SCAN": 8.3, "LAK": 8.3, "HSE06": 8.6}, "η": {"r²SCAN": 1.0, "LAK": 0.99, "HSE06": 1.0}}], "other_atoms_within_4_Å": {"columns": "the atom (and its neighbours), its distance from the defect in Å, C_Q in MHz in the perfect film in r²SCAN, the same here in r²SCAN, LAK and HSE06, and η here in r²SCAN", "rows": ["O 103 (Ga2Zn) 2.26 5.35 5.26 4.94 5.44 0.11", "Zn 51 (6 O, was 4 O) 2.42 -7.7 -18.1 -18.2 -18.4 0.98", "O 124 (InGaZn2) 2.48 2.81 1.69 1.63 1.76 0.88", "In 34 (5 O) 2.53 -130 77 76 80 0.89", "O 143 (In2Ga) 2.75 5.39 5.36 4.90 5.66 0.60", "Ga 44 (4 O) 2.88 13.9 -13.7 -13.7 -14.3 0.88", "In 28 (6 O, was 5 O) 2.95 -357 -343 -341 -363 0.21", "O 139 (In2Zn2) 3.12 2.95 3.76 3.51 3.99 0.46", "Zn 70 (4 O) 3.16 -15.2 -20.2 -20.4 -21.1 0.74", "O 86 (In2Ga) 3.25 3.11 4.86 4.53 5.11 0.45", "O 115 (In2Ga) 3.32 4.83 4.81 4.40 5.06 0.57", "O 165 (InGaZn, was InZn3) 3.36 3.02 -4.06 -3.75 -4.31 0.84", "O 145 (In3Zn) 3.41 -2.54 -3.02 -2.88 -3.18 0.70", "O 159 (In3Zn) 3.45 -1.73 -2.54 -2.35 -2.76 0.61", "Zn 48 (4 O) 3.63 21.7 17.7 18.1 17.8 0.32", "O 116 (In2Zn2, was In3Zn) 3.67 1.44 -2.45 -2.34 -2.63 0.89", "O 117 (In2Ga, was InGaZn) 3.71 4.73 5.48 5.06 5.76 0.67", "O 107 (InZn3, was InZn2) 3.75 4.22 3.74 3.47 3.86 0.74", "In 25 (5 O, was 6 O) 3.77 191 -219 -219 -231 0.58", "O 167 (In3Zn) 3.99 -1.43 -1.65 -1.50 -1.81 0.59"]}, "run_times": ["r²SCAN ground state, with core levels and field gradients, in VASP, 2 runs (168 to 169 atoms): 529 to 626 s each on 16 vCPUs (AMD EPYC).", "LAK ground state, with core levels and field gradients, in VASP (169 atoms): 733 s on 16 vCPUs (Intel Xeon).", "HSE06 ground state, with core levels and field gradients, in VASP (169 atoms): 2,577 s on 16 vCPUs (Intel Xeon)."]}